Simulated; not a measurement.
{"formula": "Ca3Zn8In3", "space_group": "Immm", "property": "Bader charges", "method": {"name": "r²SCAN, with Bader's analysis of the density", "program": "our DFT code", "known_error": "In our tests on over 100 crystals, our DFT code's and VASP's mean charges of an element differed by 0.01 e in the median, and by about 0.3 e at most, in perchlorates, where our DFT code's match a calculation with all the electrons."}, "notes": ["Sites are numbered by element in the order of the structure's list, and are given only where an element's atoms differ by 0.05 e or more.", "A Bader charge is not an oxidation state: in a salt it's usually smaller, and in an alloy it also counts how the atoms share the space.", "Our own script averages the atoms' charges, and gives any maximum of the density on a bond between two like atoms of a non-metal or metalloid to those atoms.", "Electrons between the atoms, as in an electride, count as an atom's unless the density has a maximum there."], "values": {"mean_charges_e": {"Ca": 1.38, "Zn": -0.4, "In": -0.31}, "charges_of_unlike_sites_e": {"Ca1": 1.41, "Ca2": 1.36, "Zn1": -0.34, "Zn2": -0.46, "In1": -0.4, "In2": -0.27}, "mean_basin_volumes_Å3": {"Ca": 14.5, "Zn": 20.3, "In": 26.0}}, "structure": {"cell": {"a": 4.379, "b": 9.8, "c": 13.222}, "sites": [["Ca", "2a", 0, 0, 0], ["Ca", "4i", 0, 0, 0.302], ["Zn", "8l", 0, 0.2654, 0.151], ["Zn", "8l", 0, 0.3711, 0.3307], ["In", "2d", 0.5, 0, 0.5], ["In", "4h", 0, 0.2199, 0.5]], "relaxed_in": "r²SCAN", "starting_structure": "a calculated one from the Alexandria database"}, "ground_state": {"method": "r²SCAN", "program": "our DFT code", "energy_above_hull_meV_per_atom": 58, "magnetic_order": "none"}, "run_times": {"this_property": ["Our DFT code, r²SCAN single point with Bader charges (14 atoms, 324 k-points): 16 s on 16 vCPUs (AMD EPYC)."]}}